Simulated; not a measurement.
{"formula": "Sr2CuAu6Al", "space_group": "C2/m", "property": "plasma frequency and Fermi velocity", "method": {"name": "r²SCAN", "program": "The DFT code and BoltzTraP2 26.3.1", "known_error": "In our tests on 28 metals, its plasma frequencies missed the measured ones by 13% in the median and were mostly too high, most of all in the magnets Fe and FeSn, at 1.7 and 2.6 times the measured."}, "notes": ["BoltzTraP2 interpolated the bands from 1963 irreducible k-points. The sums over the Fermi surface are at 300 K, without spin–orbit coupling. The plasma frequency is Drude's, unscreened. All electrons are taken to have one mean free path λ, which isn't calculated. Correlations that make electrons heavier are left out."], "structure": {"cell": {"a": 12.557, "b": 5.667, "c": 8.558, "beta": 131.62}, "sites": [["Sr", "4i", 0.2594, 0, 0.8098], ["Cu", "2a", 0, 0, 0], ["Au", "4i", 0.248, 0, 0.3682], ["Au", "8j", 0.0121, 0.2461, 0.2667], ["Al", "2d", 0, 0.5, 0.5]], "relaxed_in": "r²SCAN", "starting_structure": "a calculated one from the Alexandria database"}, "values": {"plasma_frequency_eV": 4.13, "rms_fermi_velocity_1e5_m_per_s": 6.57, "resistivity_times_mean_free_path_1e-16_ohm_m2": 20.0, "lowest_plasma_frequency_eV": 3.42, "highest_plasma_frequency_eV": 4.49, "resistivity_times_mean_free_path_along_best_axis_1e-16_ohm_m2": 17.4, "resistivity_times_mean_free_path_along_worst_axis_1e-16_ohm_m2": 27.9}, "ground_state": {"method": "r²SCAN", "program": "dft", "energy_above_hull_meV_per_atom": 73, "magnetic_order": "none"}, "notes_on_the_results": {"notes": ["The plasma frequency is 4.49 eV along b, 4.40 at 19° from a and 3.42 at 19° from the normal to the ab plane, with a root mean square of 4.13. On their own k-mesh, these sums have 0.34 states per eV and atom at the Fermi level.", "The resistivity times λ is 17.4 × 10⁻¹⁶ Ω m² along b, 17.6 at 19° from a and 27.9 at 19° from the normal to the ab plane, with a harmonic mean of 20.0."]}, "run_times": {"this_property": ["r²SCAN single point with band energies, 8 runs (10 atoms, 200 k-points): from 14 s (bands at 106 k-points) to 32 s (bands at 982 k-points) on 16 vCPUs, summing to 3.5 min.", "BoltzTraP2, band interpolation and Boltzmann transport, 4 runs (10 atoms, 5 bands): from 4 s (106 irreducible k-points) to 18 s (1,963 irreducible k-points) on 4 vCPUs (AMD EPYC), summing to 35 s.", "Together these used 58 vCPU-minutes."]}}